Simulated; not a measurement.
{"series": "Ta in the voids of amorphous W–N", "what_changes": "the share of N", "about": "These values are gathered from the members' own records, and the series may have further members that aren't given here. A pair of members is compared in the methods that have both. The methods disagree on it if two put it in opposite orders, each by more than any stated margin, and it's otherwise too close to tell if one is within that margin. Signs are counted likewise. A percentage is null where the mean size is within the margin. Agreement between methods doesn't show that they're right.", "quantities": [{"quantity": "the mean solution energy of an extra atom that was put into a void, against its element, in eV", "methods_and_checks": ["Plane-wave PAW DFT, on paths that a learned potential proposed, in cells of 100 to 120 atoms that learned potentials quenched. The other methods are single points on them, and PBEsol's and RPBE's are scaled to their own volumes. This missed its check. It rests on three loose measurements of Cu's activation energy, with a mark of 25% on average. The last probably includes the energy of solution, and our mean top over the element is 58% under it. We found no value that we could use for amorphous Ta–N, Ta–Si–N, Ti–Si–N, W–N or a carbide. In 32 scored cases in metallic glasses the same barrier was on average 53% off, and too low in all. So these single hops' barriers and rates shouldn't be taken for those of long-range diffusion. No solution energy was checked. Sites differ, so in nitrides and carbides a case's mean solution energy has a standard error of about 0.24 eV (34% of its typical size), and its mean barrier one of 0.23 eV (18%). In other hosts those are 0.16 eV (26%) and 0.18 eV (16%)."], "members": [{"member": "amorphous W₄N", "note": "In 3 of 6 places it took a host atom's site.", "PBEsol": 0.2, "RPBE": 0.42}, {"member": "amorphous W₂N", "note": "In 2 of 6 places it took a host atom's site. Its record has doubts on 4 of 6 places.", "PBEsol": -0.71, "RPBE": -0.32}, {"member": "amorphous WN", "note": "In 1 of 6 places it took a host atom's site.", "r²SCAN": -1.48, "PBEsol": -1.91, "RPBE": -1.2}]}, {"quantity": "the mean barrier of the lowest single hop that was found from where it came to rest, in eV", "methods_and_checks": ["Plane-wave PAW DFT, on paths that a learned potential proposed, in cells of 100 to 120 atoms that learned potentials quenched. The other methods are single points on them, and PBEsol's and RPBE's are scaled to their own volumes. This missed its check. It rests on three loose measurements of Cu's activation energy, with a mark of 25% on average. The last probably includes the energy of solution, and our mean top over the element is 58% under it. We found no value that we could use for amorphous Ta–N, Ta–Si–N, Ti–Si–N, W–N or a carbide. In 32 scored cases in metallic glasses the same barrier was on average 53% off, and too low in all. So these single hops' barriers and rates shouldn't be taken for those of long-range diffusion. No solution energy was checked. Sites differ, so in nitrides and carbides a case's mean solution energy has a standard error of about 0.24 eV (34% of its typical size), and its mean barrier one of 0.23 eV (18%). In other hosts those are 0.16 eV (26%) and 0.18 eV (16%)."], "members": [{"member": "amorphous W₄N", "note": "In 3 of 6 places it took a host atom's site.", "r²SCAN": 2.82, "PBEsol": 2.81, "RPBE": 2.58}, {"member": "amorphous W₂N", "note": "In 2 of 6 places it took a host atom's site. Its record has doubts on 4 of 6 places.", "r²SCAN": 1.8, "PBEsol": 1.77, "RPBE": 1.64}, {"member": "amorphous WN", "note": "In 1 of 6 places it took a host atom's site.", "r²SCAN": 1.58, "PBEsol": 1.71, "RPBE": 1.5}], "agreement": {"margin": 0.05, "all methods": {"on_each_member's_sign": {"agree": 3, "disagree": 0}, "on_each_pair's_order": {"agree": 3, "disagree": 0}}, "PBEsol against r²SCAN": {"on_each_member's_sign": {"agree": 3, "disagree": 0}, "on_each_pair's_order": {"agree": 3, "disagree": 0}, "mean_difference": 0.03, "mean_absolute_difference_as_percent_of_the_mean_size": 2.7, "mean_absolute_difference_in_changes_between_members_as_percent_of_their_mean_size": 12.9}, "RPBE against r²SCAN": {"on_each_member's_sign": {"agree": 3, "disagree": 0}, "on_each_pair's_order": {"agree": 3, "disagree": 0}, "mean_difference": -0.16, "mean_absolute_difference_as_percent_of_the_mean_size": 7.7, "mean_absolute_difference_in_changes_between_members_as_percent_of_their_mean_size": 12.9}}}, {"quantity": "the mean energy at that hop's top, against the guest's element, in eV", "methods_and_checks": ["Plane-wave PAW DFT, on paths that a learned potential proposed, in cells of 100 to 120 atoms that learned potentials quenched. The other methods are single points on them, and PBEsol's and RPBE's are scaled to their own volumes. This missed its check. It rests on three loose measurements of Cu's activation energy, with a mark of 25% on average. The last probably includes the energy of solution, and our mean top over the element is 58% under it. We found no value that we could use for amorphous Ta–N, Ta–Si–N, Ti–Si–N, W–N or a carbide. In 32 scored cases in metallic glasses the same barrier was on average 53% off, and too low in all. So these single hops' barriers and rates shouldn't be taken for those of long-range diffusion. No solution energy was checked. Sites differ, so in nitrides and carbides a case's mean solution energy has a standard error of about 0.24 eV (34% of its typical size), and its mean barrier one of 0.23 eV (18%). In other hosts those are 0.16 eV (26%) and 0.18 eV (16%)."], "members": [{"member": "amorphous W₄N", "note": "In 3 of 6 places it took a host atom's site.", "r²SCAN": 3.17, "PBEsol": 3.01, "RPBE": 3.0}, {"member": "amorphous W₂N", "note": "In 2 of 6 places it took a host atom's site. Its record has doubts on 4 of 6 places.", "r²SCAN": 1.27, "PBEsol": 1.06, "RPBE": 1.32}, {"member": "amorphous WN", "note": "In 1 of 6 places it took a host atom's site.", "r²SCAN": 0.1, "PBEsol": -0.19, "RPBE": 0.3}], "agreement": {"margin": 0.05, "all methods": {"on_each_member's_sign": {"agree": 2, "disagree": 1}, "on_each_pair's_order": {"agree": 3, "disagree": 0}}, "PBEsol against r²SCAN": {"on_each_member's_sign": {"agree": 2, "disagree": 1}, "on_each_pair's_order": {"agree": 3, "disagree": 0}, "mean_difference": -0.22, "mean_absolute_difference_as_percent_of_the_mean_size": 14.5, "mean_absolute_difference_in_changes_between_members_as_percent_of_their_mean_size": 4.2}, "RPBE against r²SCAN": {"on_each_member's_sign": {"agree": 3, "disagree": 0}, "on_each_pair's_order": {"agree": 3, "disagree": 0}, "mean_difference": 0.0267, "mean_absolute_difference_as_percent_of_the_mean_size": 9.3, "mean_absolute_difference_in_changes_between_members_as_percent_of_their_mean_size": 12.1}}}]}